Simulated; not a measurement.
{"formula": "NdSF", "space_group": "P4/nmm", "property": "point defect", "of": {"defect": "F on S's site"}, "method": {"name": "HSE06 supercell at one k-point, with the atoms held where r²SCAN left them after a search in PBEsol, and corrected for its size", "program": "VASP 6.6.1, with our DFT code for the band gap and the permittivities, and pydefect 0.10.1 for the correction"}, "notes": ["Charges from +1 to −1 were calculated, in a supercell of 48 atoms whose images lie 10.5 Å apart. There, at one mean-value k-point, away from Γ, VASP relaxed eleven defect structures with PBEsol, and then, with r²SCAN, the best at each charge that the defect held. A relaxation stops, often at its first step in the second functional, once it is predicted to gain under 4 meV more in the first or 8 meV in the second, and that gain is counted. One that runs out of steps may have up to 50 meV left. The size correction (after Kumagai and Oba) uses a static permittivity of 13.6 to 15.6 by axis.", "Only the nearest neighbours are listed, so longer bonds may be left out.", "A shallow level's depth isn't the hybrid's own, since the model takes its mass and permittivity from the study in r²SCAN.", "The remaining notes are on the crystal's structure and ground state.", "Nd is calculated as trivalent, with its 4f electrons held in the core, so their moment and levels are left out. Its PAW file is pslibrary's, regenerated with an added f projector that was set by agreement with VASP.", "The gap in r²SCAN is typically 20 to 30% too narrow, by our tests."], "caution": "Some of these results are doubtful; see the notes after them.", "structure": {"origin_choice": 2, "cell": {"a": 3.946, "c": 6.935}, "sites": [["Nd", "2c", 0.25, 0.25, 0.2281], ["S", "2c", 0.25, 0.25, 0.6487], ["F", "2a", 0.75, 0.25, 0]], "relaxed_in": "r²SCAN", "starting_structure": "a measured one from the Crystallography Open Database"}, "values": {"host_band_gap_eV": 2.16, "stable_charges": [1, 0], "further_charges_may_be_stable": true, "transition_levels": [{"charges": "+1/0", "above_valence_band_eV": 2.13, "below_conduction_band_eV": 0.02, "kind": "shallow donor"}]}, "ground_state": {"method": "r²SCAN", "program": "our DFT code", "energy_above_hull_meV_per_atom": 0, "magnetic_order_without_4f_moments": "none"}, "notes_on_the_results": {"notes": ["VASP then ran HSE06 on two of the defect's structures and on the perfect cell, with the atoms held. Those are the states that were stable in r²SCAN or might become so, and the hybrid hasn't tested any other charge. The valence-band top is the perfect cell's highest level, moved by r²SCAN's step from its k-point to the true top, and the gap of 2.2 eV is HSE06's by our DFT code. The 4f electrons of Nd are held in the core, so any band edge, level or trapping that they would bring is left out.", "As the Fermi level rises through the gap, the defect's charge goes from +1 to 0. (+1/0) is shallow: no deeper state of its electron was found, and a hydrogen-like model with a calculated band mass of 0.4 free-electron masses binds it by roughly 0.024 eV. No negative state was found to be stable in the gap.", "Counting from the valence-band top, the study from r²SCAN's energies, in the same gap, has (+1/0) shallow, about 0.024 eV from the conduction-band bottom by a hydrogen-like model.", "At a charge of +1, it has 2 Nd at 2.46 Å, 4 F at 2.62 to 3.19 Å and 2 S at 3.32 Å, where S had 5 Nd at 2.92 Å, 4 F at 3.14 Å and 4 S at 3.47 Å (of which 3 Nd are now 3.33 to 3.36 Å away and 2 S are now 3.85 Å away), and lies 0.6 Å off the site.", "In HSE06 some of the charge is in a band at a charge of 0, so that state is left out.", "At a charge of −1 the extra electrons spread widely from each of the search's usual starting structures that settled in PBEsol, whose conduction band lies too low. So four distorted starting structures were relaxed again at a k-point where that band lies 0.81 eV higher. None gave a settled structure with those electrons localised in the gap. A DX centre isn't ruled out.", "These further numbers aren't settled. A state at a charge of 0 isn't counted, since some of the charge is in a band. If it is counted, then by HSE06's own states, at +1 and 0, (+1/0) lies 0.49 eV inside the conduction band. The energy of so spread an electron depends on the cell. At its one k-point, the perfect crystal's lowest empty level lies 0.76 eV above the conduction-band bottom, and the electron gains up to 0.15 eV by exchange with itself."], "on_the_method": {"known_error": "This sort of defect wasn't checked systematically, but donors' levels deeper than 0.1 eV were 0.3 eV from measured ones on average, and anion vacancies' 0.5 eV."}}, "run_times": {"this_property": ["Our DFT code, r²SCAN single point (6 atoms, 96 k-points): 5 s on 4 vCPUs (Intel Xeon).", "Our DFT code, HSE06 single point with band energies (6 atoms, 108 k-points, bands at 2 k-points): 45 s on 16 vCPUs (Intel Xeon).", "Our DFT code, r²SCAN single point with band energies (6 atoms, 216 k-points, bands at 4 k-points): 6 s on 4 vCPUs (Intel Xeon).", "Our DFT code, r²SCAN DFPT Γ-point phonons, permittivity and Born charges with their ground state (6 atoms, 128 k-points, 128-point k-mesh for the field's response in a reduced basis, 1,008-point k-mesh for the sum of the electric susceptibility): 4.0 min on 4 vCPUs (Intel Xeon).", "pydefect, finite-size charge corrections, 10 runs: 2 to 4 s each on 4 vCPUs, summing to 24 s.", "Its runs, timed or not, include those on the perfect crystal, and the semilocal search for the defect's structures."]}}